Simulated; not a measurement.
{"formula": "La3RuPt", "space_group": "P2_1/c", "property": "electric field gradients and quadrupole couplings", "method": {"name": "r²SCAN", "program": "dft", "known_error": "These runs use's own PAW data, which differ from the ground state's."}, "notes": ["The gradients are for atoms at rest. Vzz is the tensor's principal value of largest size. A coupling is the size of eQVzz/h, for the isotope's tabulated quadrupole moment Q (Stone, IAEA, INDC(NDS)-0833, 2021). A site's number counts its element's sites in the structure's order.", "Spin–orbit coupling is left out, which can move the gradients at and beside Pt. In our tests it moved some heavy elements' by next to nothing, and Bi's in Bi₂Se₃ by over half.", "At La1, La2, La3 and Ru, a coarser mesh of k-points may change the gradient by up to a quarter, or by 0.04 × 10²¹ V/m² where it is small.", "We haven't compared a gradient at Pt with measurement, so the known error doesn't cover it."], "caution": "Some of these results are doubtful; see the notes after them.", "structure": {"cell": {"a": 8.813, "b": 7.611, "c": 8.776, "beta": 106.27}, "sites": [["La", "4e", 0.0401, 0.0081, 0.2234], ["La", "4e", 0.2872, 0.6665, 0.1043], ["La", "4e", 0.3412, 0.2017, 0.0221], ["Ru", "4e", 0.0455, 0.1922, 0.5008], ["Pt", "4e", 0.4002, 0.5288, 0.8213]], "relaxed_in": "r²SCAN", "starting_structure": "a calculated one from the Alexandria database"}, "values": {"sites": {"La1": {"Vzz_1e21_V_per_m2": -5.22, "asymmetry": 0.47, "isotope": "139La", "quadrupole_coupling_size_MHz": 26.0, "highest_NQR_line_MHz": 5.44}, "La2": {"Vzz_1e21_V_per_m2": -5.89, "asymmetry": 0.28, "isotope": "139La", "quadrupole_coupling_size_MHz": 29.4, "highest_NQR_line_MHz": 6.24}, "La3": {"Vzz_1e21_V_per_m2": -12.4, "asymmetry": 0.85, "isotope": "139La", "quadrupole_coupling_size_MHz": 61.5, "highest_NQR_line_MHz": 12.2}, "Ru": {"Vzz_1e21_V_per_m2": -10.2, "asymmetry": 0.85, "isotope": "101Ru", "quadrupole_coupling_size_MHz": 114, "highest_NQR_line_MHz": 30.9}, "Pt": {"Vzz_1e21_V_per_m2": -13.2, "asymmetry": 0.64, "Vzz_axis": "at 52° to its shortest bond (to La)"}}}, "ground_state": {"method": "r²SCAN", "program": "dft", "energy_above_hull_meV_per_atom": 30, "magnetic_order": "none"}, "notes_on_the_results": {"notes": ["By Löwdin's projections in the DFT code, Pt's d orbitals hold 9.01 electrons, and dxy + dx²−y² − (dxz + dyz)/2 − dz² is 0.00, with z along the axis of Vzz. These counts move charge from anions to cations, so they compare only between sites with like neighbours, and to about 0.03 electron. A positive imbalance makes Vzz more positive, but uneven p orbitals, which aren't counted, often outweigh it.", "The gradient at Pt is what is left of large parts that cancel.", "Where the asymmetry is near 1, Vzz's sign and axis say little.", "The remaining notes are on the crystal's structure and ground state.", "Another structure of this formula, one built by analogy with a form of La₃RuAg, in space group Pnma, lies 19 meV per atom below the crystal."]}, "run_times": {"this_property": ["r²SCAN single point with electric field gradients (20 atoms, 360 k-points): 59 s on 16 vCPUs (Intel Xeon).", "r²SCAN single point with electric field gradients on a coarser k-mesh as a check (20 atoms, 168 k-points): 3.0 min on 4 vCPUs (Intel Xeon).", "r²SCAN single point (20 atoms, 168 k-points): 46 s on 16 vCPUs (AMD EPYC).", "Together these used 40 vCPU-minutes."]}}